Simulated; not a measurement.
{"formula": "ZnGa2Se4", "space_group": "I-4", "property": "point defect", "of": {"defect": "Zn vacancy"}, "method": {"name": "r²SCAN supercell at one k-point, searched from several starting structures in PBEsol, corrected for its size, and set against HSE06's band edges", "program": "VASP 6.6.1, with our DFT code for the band edges and the permittivity, and pydefect 0.10.1 for the correction", "known_error": "This sort of defect wasn't checked systematically, but donors' levels deeper than 0.1 eV were 0.4 eV from measured ones on average, and anion vacancies' 0.6 eV, and localised holes were up to 0.8 eV too deep; formation energies were 0.5 eV off for Schottky and Frenkel pairs, nearly all in halides, and a like calculation of neutral oxygen vacancies was 0.8 eV off."}, "notes": ["Charges from +4 to −2 were calculated, in a supercell of 56 atoms whose images lie 11.1 Å apart. There, at one mean-value k-point, away from Γ, VASP relaxed 27 defect structures with PBEsol, and then, with r²SCAN, the best at each charge that the defect held. A relaxation stops, often at its first step in the second functional, once it is predicted to gain under 4 meV more in the first or 8 meV in the second, and that gain is counted. One that runs out of steps may have up to 50 meV left. The size correction (after Kumagai and Oba) uses a static permittivity of 9.6 to 10.1 by axis.", "At a charge of 0 or above, the vacancy's holes can bond the anions around it in many ways. So further starting structures brought those anions together, or moved one towards the empty site. The most promising new structures, if any, were also relaxed in r²SCAN, and count where it finds them clearly lower. A still lower one isn't ruled out.", "The remaining notes are on the crystal's structure and ground state.", "The gap in r²SCAN is typically 20 to 30% too narrow, by our tests."], "caution": "Some of these results are doubtful; see the notes after them.", "values": {"host_band_gap_eV": 2.52, "stable_charges": null, "transition_levels": [{"charges": "0/-1", "above_valence_band_eV": null, "below_conduction_band_eV": null}, {"charges": "-1/-2", "above_valence_band_eV": 1.1, "below_conduction_band_eV": 1.41, "kind": "hole localised at the defect"}], "formation_energy_with_fermi_level_at_valence_band_top_eV": {"+2": 1.29, "0": null, "-1": 2.16, "-2": 3.26}, "formation_energy_with_fermi_level_in_mid_gap_eV": 0.75, "growth_for_these_energies": {"favours_the_defect": "most", "chemical_potentials_from_elements_at_0_K_eV": {"Zn": -1.89}, "in_equilibrium_with": ["elemental Se", "solid Ga₂Se₃ from the Materials Project"]}, "opposite_growth": {"chemical_potentials_from_elements_at_0_K_eV": {"Zn": -0.77}, "in_equilibrium_with": ["solid ZnSe from the Materials Project", "solid GaSe from the Materials Project"], "adds_to_formation_energy_eV": 1.12}, "unpaired_electrons": {"-1": 1, "-2": 0}, "capture_of_a_carrier": {"charge_before": -1, "captures": "electron", "zero_phonon_line_eV": 1.41, "relaxation_energy_eV": 0.31, "mean_phonon_energy_meV": 23, "huang_rhys_factor": 13.3, "classical_barrier_to_nonradiative_capture_eV": 1.0, "emission_peak_if_radiative_eV": 1.11, "emission_width_at_300_K_eV": 0.31}}, "structure": {"cell": {"a": 5.569, "c": 10.929}, "sites": [["Zn", "2a", 0, 0, 0], ["Ga", "2b", 0, 0, 0.5], ["Ga", "2c", 0, 0.5, 0.25], ["Se", "8g", 0.2362, 0.257, 0.6322]], "relaxed_in": "r²SCAN", "starting_structure": "a calculated one from the Materials Project"}, "ground_state": {"method": "r²SCAN", "program": "our DFT code", "energy_above_hull_meV_per_atom": 0, "magnetic_order": "none"}, "notes_on_the_results": {"notes": ["Aligned by the mean electrostatic potential, HSE06's valence-band top lies 0.28 eV below r²SCAN's, and its conduction-band bottom 0.21 eV above r²SCAN's, whose gap is 2.02 eV with the supercell's settings. Unless it is said below, a deep level stays put while those edges move, so its depth changes by that edge's shift.", "The level (0/−1) isn't given: a further hole may well be held like the one before it, but this method can't show how deeply. At the level (−1/−2) the hole is localised on a pair of Se that were 3.85 Å apart. Its energy is taken from the orbital that it empties, in the distorted cell with that orbital filled, since r²SCAN would spread it out, and moves with the valence-band top from r²SCAN to HSE06.", "At a charge of −2, its 4 nearest Se (at first 2.47 Å away) move about 0.1 Å inwards. At a charge of +2, one Se atom nearby moves 3.0 Å, into the empty site, and then has 3 Se at 2.49 to 2.64 Å. At a charge of −1 the defect has the localised hole. It is shared by two Se, which close from 3.85 to 3.48 Å and hold 37% and 32% of its orbital.", "At a charge of −1 the defect can capture an electron from the conduction-band bottom, which frees 1.41 eV. The atoms then move, by 4.2 amu^½ Å in mass-weighted distance, and give 0.31 eV to phonons, so the emission peaks at 1.11 eV. Of that relaxation, 0.07 eV is the correction for the cell's size, mostly for the ions' polarisation beyond it. The motion and its forces are only those within the cell. By the forces that set off that motion, the phonons' mean energy is 23 meV, and so the Huang–Rhys factor is 13. That makes the band 0.20 eV wide at half its height in the cold, and 0.31 eV at 300 K. The two states' parabolas cross 1.0 eV up, which is the classical barrier to capture without light. Any error in HSE06's gap passes into these energies. Stiff modes rule the phonons' mean energy, so the Huang–Rhys factor is a lower bound. In our tests in GaN, this method's emission peaks were 0.15 to 0.9 eV too low.", "These further numbers aren't settled. A state at a charge of 0 isn't counted, since this method can't put a further, loosely held hole on the same footing as the trapped first one. If it is counted, then by r²SCAN's own states, at +4, +3, +2, +1, 0, −1 and −2, without the trapped one, (+2/0) lies 0.31 eV above the valence-band top, and (0/−1) lies 0.64 eV above the valence-band top. A carrier in a wide orbital is counted from its band edge there, and moves with it from r²SCAN to HSE06. The energy of so spread a hole depends on the cell. At its one k-point, the perfect crystal's highest filled level lies 0.10 eV below the valence-band top.", "With the Fermi level at the valence-band top, Ga on Zn's site and a distant vacancy of Ga together cost 1.0 eV less, so there this vacancy may turn into such a pair. Whether a charge more positive than 0 is stable isn't known, since that turns on an energy that this method can't give.", "These numbers aren't settled, and are only for information. The charges that came out stable are +2, −1 and −2. With the Fermi level at the valence-band top, the formation energy came out at 2.05 eV or less at a charge of 0. A bound isn't a run's energy, but that of the next charge with a weakly bound carrier added. Counted from the valence-band top, the runs put the level (+2/−1) at 0.29 eV.", "With the Fermi level less than 0.89 eV below the conduction-band bottom its energy is below zero, so it would form until it had pushed the Fermi level back.", "At a charge of +2 it has in effect become Se on Zn's site beside a vacancy of Se. No barrier to that change was calculated, so a plain vacancy may persist, with other levels. Only the nearest neighbours are listed, so longer bonds may be left out. HSE06 often makes so wide a gap too narrow, by a few tenths of an eV or, in the widest, by over 2 eV, so levels may lie further from one edge or both than is given, and one just inside the true gap may be missed. The edges' error also passes into the formation energies of charged states, and of those with a shallow or localised carrier."]}, "run_times": {"this_property": ["Our DFT code, r²SCAN single point (7 atoms, 4×4×4 k-mesh): 7 s on 4 vCPUs (AMD EPYC).", "Our DFT code, HSE06 single point with band energies (7 atoms, 4×4×4 k-mesh, bands at 2 k-points): 37 s on 16 vCPUs (AMD EPYC).", "Our DFT code, r²SCAN single point with band energies (7 atoms, 128 k-points, bands at 4 k-points): 13 s on 4 vCPUs (AMD EPYC).", "Our DFT code, r²SCAN DFPT Γ-point phonons, permittivity and Born charges with their ground state (7 atoms, 5×5×5 k-mesh, further k-points of its own for the field's response): 41 s on 16 vCPUs (AMD EPYC).", "pydefect, finite-size charge corrections, 35 runs: 2 to 7 s each on 4 vCPUs, summing to 1.7 min.", "Its runs, timed or not, include those on the perfect crystal, and any on an element, but not those behind its hull of competing phases."]}}